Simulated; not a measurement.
{"formula": "Ba4Au", "space_group": "I4_1/amd", "property": "Mössbauer parameters", "of": {"nucleus": "197Au"}, "method": {"name": "r²SCAN", "program": "dft", "known_error": "Those of linear gold(I) were 11 to 38% too small, and those of square-planar gold(III) up to 1.9 mm/s off, most of all where the measured one is near zero. These runs use the DFT code's usual PAW data, as the ground state did."}, "notes": ["The hyperfine field rests on the calculated magnetic order, leaves out its orbital and dipolar parts, which can be as large, and isn't given as a value. It has hardly been tested at this nucleus, and may be several times off.", "Spin–orbit coupling is left out, which can move the gradients at and beside Au. In our tests it moved some heavy elements' by next to nothing, and Bi's in Bi₂Se₃ by over half.", "The gradients are those of the magnetic state, whose order, uneven filling of the orbitals or slight distortion can give a site a gradient or an asymmetry that the structure's symmetry forbids.", "The line was fitted to shifts from −1.47 to +2.45 mm/s, so one outside that range may be further off.", "The remaining notes are on the crystal's structure and ground state.", "r²SCAN can give a metal moments that are too large, or that the real one lacks, and can choose the wrong order."], "structure": {"origin_choice": 2, "cell": {"a": 10.43, "c": 9.831}, "sites": [["Ba", "16h", 0, 0.048, 0.2054], ["Au", "4a", 0, 0.75, 0.125]], "relaxed_in": "r²SCAN", "starting_structure": "a calculated one, made by putting other elements into a structure from the Materials Project or the Crystallography Open Database and relaxing it with the learned potential PET-OMat"}, "values": {"sites": {"Au": {"isomer_shift_mm_per_s": null, "quadrupole_splitting_mm_per_s": -3.58, "Vzz_1e21_V_per_m2": -33.7, "asymmetry": 0, "Vzz_axis": "along c", "contact_hyperfine_field_T": null}}}, "ground_state": {"method": "r²SCAN", "program": "dft", "energy_above_hull_meV_per_atom": null, "magnetic_order": "ferromagnetic"}, "notes_on_the_results": {"notes": ["The parameters are for atoms at rest. Velocities are for the γ ray of 77.3 keV. The splitting has the sign of eQVzz, for the ground level's tabulated quadrupole moment Q of +547 mb (Stone, IAEA, INDC(NDS)-0833, 2021).", "At Au the isomer shift comes out as +7.42 mm/s.", "At Au the calculation gives a contact hyperfine field of −42.1 to +32.3 T, counted as positive along the crystal's net spin moment.", "The isomer shift is against a source in Pt, from the density at the nucleus by a straight line that is fitted to the measured shifts of 12 sites. It misses those by nearly a fifth of their range, so the shift isn't given as a value.", "The remaining notes are on the crystal's structure and ground state.", "We don't give the energy above the hull, which is in doubt."]}, "run_times": {"this_property": ["r²SCAN single point with electric field gradients (10 atoms, 768 k-points, spin-polarised): 4.0 min on 16 vCPUs (Intel Xeon).", "r²SCAN single point with electric field gradients on a coarser k-mesh as a check (10 atoms, 7×7×7 k-mesh, spin-polarised): 12 min on 4 vCPUs (Intel Xeon).", "Together these used 1.8 vCPU-hours."]}}